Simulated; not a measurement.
{"formula": "Sr(VO)2(PO4)2", "space_group": "Fdd2", "property": "magnetic ground state among collinear orders", "method": {"name": "r²SCAN+U (U = 1 eV on V)", "program": "dft", "known_error": "On oxides and halides with a U in our tests, it told rightly whether a magnet has a net moment or is an antiferromagnet in 158 of 184, missed measured ordered moments by 0.3 μB on average, and gave an order to 10 of 11 that really have none."}, "notes": ["The moments are spins alone, and a site's is that within a sphere whose radius is about 0.4 of its atom's shortest bond.", "A label such as O1 counts that element's sites, in the structure's order.", "A U can give moments to a compound with one d electron that really has none, as it does the metal SrVO₃, and VO₂, whose ions really pair."], "caution": "Some of these results are doubtful; see the notes after them.", "structure": {"cell": {"a": 11.893, "b": 15.986, "c": 7.257}, "sites": [["Sr", "8a", 0, 0, 0], ["V", "16b", 0.1108, 0.1185, 0.6051], ["P", "16b", 0.0002, 0.2094, 0.9948], ["O", "16b", 0.002, 0.0841, 0.4932], ["O", "16b", 0.0103, 0.1511, 0.8272], ["O", "16b", 0.0132, 0.3469, 0.6657], ["O", "16b", 0.103, 0.2324, 0.4849], ["O", "16b", 0.1056, 0.2654, 0.0053]], "relaxed_in": "r²SCAN+U (U = 1 eV on V)", "starting_structure": "a measured one from the Crystallography Open Database"}, "values": {"magnetic_order": "ferromagnetic", "kind_of_order_is_decided_in_this_method": false, "net_moment_μB_per_formula_unit": 2.0, "magnetisation_T": 0.14, "site_moments_μB": {"V": 0.75, "O1": -0.13}, "list_of_orders": [{"order": "spins opposed in none of the V–V pairs at 3.49 Å, all at 4.40 Å and all at 4.62 Å", "energy_meV_per_magnetic_atom": -0.1}, {"order": "parallel spins", "energy_meV_per_magnetic_atom": 0}, {"order": "spins opposed in half of the V–V pairs at 3.49 Å, half at 4.40 Å and all at 4.62 Å", "energy_meV_per_magnetic_atom": 0.6}, {"order": "spins opposed in half of the V–V pairs at 3.49 Å, all at 4.40 Å and half at 4.62 Å", "energy_meV_per_magnetic_atom": 0.6}, {"order": "spins opposed in all of the V–V pairs at 3.49 Å, all at 4.40 Å and none at 4.62 Å", "energy_meV_per_magnetic_atom": 1.3}]}, "measured": ["The measured magnetic order is antiferromagnetic, down to 0.4 K, from heat capacity in magnetic fields, on a polycrystal (Nath et al., arXiv:0804.4667, 2008).", "A real order can be non-collinear, or repeat over a longer distance than any of the few arrangements that are calculated.", "Measured: ordered moment 0.9 μB (powder, for V, 1.8 K, saturation magnetization per V)."], "ground_state": {"method": "r²SCAN+U", "program": "dft", "energy_above_hull_meV_per_atom": 0}, "notes_on_the_results": {"notes": ["By their coarse meshes of k-points, the list's energies can be several meV off.", "The magnetic order is undecided, since the lowest states are too close to rank with confidence. One of them has opposed spins and no net moment, and the values are for another.", "No state is clearly lower than this one, of those found from 11 collinear starts. The list's distances and energies, per V, are from rougher runs with fewer k-points, on the structure relaxed from parallel spins. With the full k-points, and relaxed only where that promised a gain, the best other state lies 0.1 meV per V lower. That is so slight that parallel spins are shown by convention. The gap depends on the order: in r²SCAN+U and on the same k-points, another state, with opposed spins and no net moment, has a gap that is 0.12 eV wider. In the rougher runs, an opposed order at +1.3 meV per V has a gap in r²SCAN+U that is 0.50 eV wider than parallel spins'. The list leaves out further states, from +0.8 up.", "The electrons with a U may settle in several states, and this is the lowest that a search found in this cell."]}}